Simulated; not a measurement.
{"formula": "TmAlB4", "space_group": "Pbam", "property": "orbital make-up of the electronic states", "method": {"name": "r²SCAN, with Löwdin's projections of the states", "program": "our DFT code", "known_error": "In our tests on 61 crystals, our DFT code and VASP agreed within 0.05 eV on a centre and 1 point on a share nine times in ten, but another choice of orbitals often changes a share by 10 to 60% of itself, and typically moves a centre by 0.1 eV, or by 0.3 for an early metal's d and 0.7 for a metal's p."}, "notes": ["Our DFT code projects the states on free atoms' orbitals, made orthogonal by Löwdin's method, and our own script averages over energy, so counts and shares are approximate.", "A shell's centre is the mean energy of the middle 80% of its filled states, over all its element's atoms, and its marks are the means around their 10% and 90% points. Its count includes its share of the bonds, so a formally empty shell has one too.", "Energies are from the Fermi level, and states are counted down to −17 eV. A shell may have gaps between its marks, so its centre is a mean and needn't be a level. Weight in a distant band can pull a mark far out, and the centre too.", "Densities of states are of both spins, and are converged to about 5%, except beside narrow peaks and in dips. Those at the Fermi level are averaged over about 0.1 eV, so beside a steep edge they take in its tail.", "The rest of the states lies in shells that aren't named, such as most elements' outer s, or in no orbital, as between the atoms. Most metals' empty p shells aren't projected on, so their neighbours' counts and shares take in part of that weight.", "The d shell of Tm is wide enough to take in part of the neighbours' states, so its weight in the filled states and at the Fermi level can be too high.", "The remaining notes are on the crystal's structure and ground state.", "Tm is calculated as trivalent, with its 4f electrons held in the core, so their moment and levels are left out. Its PAW file is pslibrary's, regenerated with an added f projector that was set by agreement with VASP."], "values": {"filled_shells": {"Tm 5d": {"electrons_per_atom": 2.1, "centre_eV": -4.56, "lower_mark_eV": -10.2, "upper_mark_eV": -0.9}, "Al 3p": {"electrons_per_atom": 1.5, "centre_eV": -7.04, "lower_mark_eV": -13.1, "upper_mark_eV": -2.5}, "B 2p": {"electrons_per_atom": 2.6, "centre_eV": -5.01, "lower_mark_eV": -10.1, "upper_mark_eV": -1.9}}, "states_at_the_fermi_level_per_eV_per_atom": 0.12, "mean_states_per_eV_per_atom_in_ranges_from_the_fermi_level": {"−1.5 to 0 eV": 0.12, "−0.3 to 0 eV": 0.11, "0 to 0.3 eV": 0.12, "0 to 1.5 eV": 0.17}, "shares_at_the_fermi_level_percent": {"B 2p": 44, "Tm 5d": 38, "Al 3p": 6, "the rest": 12}, "states_at_the_fermi_level_per_eV_per_atom_of_its_element": {"Tm 5d": 0.27, "Al 3p": 0.045, "B 2p": 0.08}}, "structure": {"cell": {"a": 5.906, "b": 11.448, "c": 3.515}, "sites": [["Tm", "4g", 0.1294, 0.1502, 0], ["Al", "4g", 0.1378, 0.4102, 0], ["B", "4h", 0.0262, 0.693, 0.5], ["B", "4h", 0.1142, 0.5473, 0.5], ["B", "4h", 0.133, 0.9693, 0.5], ["B", "4h", 0.2095, 0.8126, 0.5]], "relaxed_in": "r²SCAN", "starting_structure": "a calculated one from the Materials Project"}, "ground_state": {"method": "r²SCAN", "program": "our DFT code", "energy_above_hull_meV_per_atom": 0, "magnetic_order_without_4f_moments": "none"}, "notes_on_the_results": {"notes": ["Within 1.5 eV of the Fermi level the density of states, per eV and atom and averaged over about 0.1 eV, is highest (0.22) at the upper end of that range. Within 1.5 eV of the Fermi level it is lowest (0.11) at −0.05 eV."]}, "run_times": {"this_property": ["Our DFT code, r²SCAN single point with density of states (24 atoms, 180 k-points, 1,254-point k-mesh for the density of states): 37 s on 16 vCPUs (AMD EPYC)."]}}